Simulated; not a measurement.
{"formula": "Ca2Zn3In", "space_group": "Fmmm", "property": "relaxed structure and formation energy", "method": {"name": "r²SCAN", "program": "dft", "known_error": "On alloys and other crystals with few anions or none in our tests, it missed measured formation enthalpies by 0.05 eV per atom and volumes by 1.5% on average. Its competing phases and elements may have used any of our builds. Put on one zero, their energies agreed within 0.13 meV per atom in nine of ten, but about one magnetic run in fifty ended in another state."}, "notes": ["A learned potential took the relaxation's first steps, and DFT finished it. No distortion of lower symmetry was looked for, except any that an order of spins or orbitals brings, so the crystal may be unstable against one.", "The hull is built from a list of measured and predicted phases of these elements, in the same method. Most of those were relaxed by a learned potential and then loosely by DFT, which in a few left the potential's cell as it was.", "The states at the Fermi level are averaged over about 0.1 eV.", "A label such as Ca1 counts that element's sites, in the structure's order.", "The formation energy is relative to fcc Ca, hcp Zn and tetragonal In."], "values": {"formation_energy_eV_per_atom": -0.36, "energy_above_hull_meV_per_atom": 34, "cohesive_energy_eV_per_atom": 2.19, "band_gap_eV": 0.0, "states_at_fermi_level_per_eV_per_atom": 0.51, "unenhanced_sommerfeld_coefficient_mJ_per_K2_per_mol_of_atoms": 1.21, "density_g_per_cm3": 4.77, "volume_Å3_per_atom": 22.67, "magnetic_order": "none", "dimensions_of_bonding": 3, "is_polar": false, "nearest_neighbours_Å": {"Zn–Zn": 2.58, "Zn–In": 2.73, "Ca–Zn": 3.16, "Ca–In": 3.24}, "neighbours": {"Ca1": "4 In at 3.24 Å, 8 Zn (4 at 3.27 and 4 at 3.28 Å) and 2 Ca at 3.70 Å", "Ca2": "10 Zn (6 at 3.16 and 4 at 3.28 Å), 2 In at 3.25 Å and 2 Ca at 3.65 and 3.76 Å", "Zn1": "2 Zn at 2.59 Å, 1 In at 2.75 Å and 6 Ca (2 at 3.16 and 4 at 3.27 Å)", "Zn2": "2 Zn at 2.58 and 2.59 Å, 1 In at 2.73 Å and 6 Ca (2 at 3.16 and 4 at 3.28 Å)", "In": "3 Zn (2 at 2.73 and 1 at 2.75 Å) and 6 Ca (4 at 3.24 and 2 at 3.25 Å)"}, "lowest_mixture_of_other_formulas": [{"formula": "CaZn2", "space_group": "Imma", "share_of_atoms": 0.5, "formation_energy_eV_per_atom": -0.318, "structure_is_from": "the Materials Project"}, {"formula": "CaZnIn", "space_group": "Pnma", "share_of_atoms": 0.5, "formation_energy_eV_per_atom": -0.47, "structure_is_from": "OQMD"}], "energy_above_that_mixture_meV_per_atom": 34}, "structure": {"cell": {"a": 7.404, "b": 9.208, "c": 15.963}, "sites": [["Ca", "8f", 0.25, 0.25, 0.25], ["Ca", "8g", 0.2462, 0, 0], ["Zn", "8i", 0, 0, 0.162], ["Zn", "16m", 0, 0.2431, 0.0807], ["In", "8i", 0, 0, 0.3341]], "relaxed_in": "r²SCAN", "before_relaxation": {"source": "a calculated one from the Alexandria database", "space_group": "Fmmm", "cell": {"a": 7.289, "b": 9.363, "c": 16.218}, "sites": [["Ca", "8f", 0.25, 0.25, 0.25], ["Ca", "8g", 0.2468, 0, 0], ["Zn", "8i", 0, 0, 0.1622], ["Zn", "16m", 0, 0.2431, 0.0808], ["In", "8i", 0, 0, 0.3338]]}}, "notes_on_the_results": {"notes": ["Another structure of this formula, one built by analogy with a form of Ca₂Zn₃Ga, in space group Cm, lies 26 meV per atom below the crystal. That structure has a formation energy of −0.386 eV per atom and 22.2 Å³ per atom, and is listed with 6 atoms in its primitive cell. On its own mesh of k-points, that structure's gap is zero in r²SCAN.", "No lower state came from starting with parallel or opposed spins."]}, "run_times": {"relaxation_and_ground_state": ["The learned potential PET-MAD, first guess at the structure, which DFT may not use (12 atoms): 10 s on 4 vCPUs (AMD EPYC).", "r²SCAN single point, 8 runs (12 atoms): from 13 s (128 k-points, light settings) to 29 s (128 k-points, spin-polarised, light settings) on 4 vCPUs (AMD EPYC), summing to 2.8 min.", "r²SCAN single point, 4 runs (spin-polarised, light settings): from 13 s (12 atoms, 128 k-points) to 25 s (24 atoms, 72 k-points) on 16 vCPUs (AMD EPYC), summing to 75 s.", "r²SCAN relaxation (12 atoms, 189 k-points, 6 steps): 16 s on 16 vCPUs (AMD EPYC).", "r²SCAN single point with band energies (12 atoms, 189 k-points, bands at 160 k-points): 15 s on 16 vCPUs (AMD EPYC).", "Together these used 40 vCPU-minutes."]}}